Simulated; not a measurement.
{"series": "On amorphous HfF₄, Si(CH₃)₃L hands one L to one Hf atom, and leaves with one of the surface's halogen atoms", "what_changes": "the ligand L", "about": "These values are gathered from the members' own records, and the series may have further members that aren't given here. A pair of members is compared in the methods that have both. The methods disagree on it if two put it in opposite orders, each by more than any stated margin, and it's otherwise too close to tell if one is within that margin. Signs are counted likewise. A percentage is null where the mean size is within the margin. Agreement between methods doesn't show that they're right.", "quantities": [{"quantity": "the barrier from the lowest earlier minimum on the surface to the saddle, in eV", "methods_and_checks": ["A model of a step in thermal atomic layer etching. Materials and reagents are varied systematically, so this pair needn't be a known or workable etch. A star marks what is bound to the surface. Each gas is the one written molecule, though some would condense or form dimers, as those of Al and Ga do strongly. Plane-wave PAW DFT on slabs in the DFT code, with no zero-point terms. A learned potential proposed the structures, r²SCAN+rVV10 converged them, and any other method is a single point on those. This sort missed our check against the temperatures at which chlorosilanes begin to exchange Cl for F on fluoride powders, which tests only an order. Over 14 cases, the path's highest point over the free reagent in r²SCAN+rVV10 put 16 of 22 like pairs (73%) in the measured order, where the mark was 75% and chance gives 50%. No other reagent or sort of surface was tested. Si(CH₃)₄, which doesn't react, lay above SiCl₄ on 5 of the 5 fluorides that have both values, where the mark was 5 of 6. No single step's measured barrier was found. RPBE has no dispersion term, so can put a state that dispersion binds, as it does a large adsorbed molecule, far too high. The methods' agreement is therefore also counted without it. A search with twice the effort and another seed led DFT to a highest saddle or a product over 0.1 eV lower in 8 of 28 repeated cases (by up to 1.19 eV), and to another sort of outcome in 3. On bare oxides alone, it found a lower one in 4 of 7. "], "members": [{"member": "CH₃", "note": "F* + Si(CH₃)₄ → CH₃* + SiF(CH₃)₃. Si goes to a terminal F of the same Hf atom. Its own record lists a doubt. It counts from the gas bound at another site.", "r²SCAN+rVV10": 1.32, "HSE06-D3(BJ)": 1.39, "rev-vdW-DF2": 1.31, "RPBE": 1.63, "ωB97M-V": 1.33}, {"member": "Cl", "note": "F* + SiCl(CH₃)₃ → Cl* + SiF(CH₃)₃. Si goes to a terminal F of the same Hf atom. Its own record lists a doubt.", "r²SCAN+rVV10": 0.62, "HSE06-D3(BJ)": 0.65, "rev-vdW-DF2": 0.62, "RPBE": 0.77, "ωB97M-V": 0.59}, {"member": "NMe₂", "note": "F* + Si(CH₃)₃(NMe₂) → NMe₂* + SiF(CH₃)₃. NMe₂ is dimethylamide. Si goes to a terminal F of the same Hf atom. Its own record lists a doubt.", "r²SCAN+rVV10": 1.4, "HSE06-D3(BJ)": 1.38, "rev-vdW-DF2": 1.33, "RPBE": 1.39, "ωB97M-V": 1.42}], "agreement": {"margin": 0.03, "all methods but RPBE": {"on_each_member's_sign": {"agree": 3, "disagree": 0}, "on_each_pair's_order": {"agree": 2, "disagree": 0, "too_close_to_tell": 1}}, "all methods": {"on_each_member's_sign": {"agree": 3, "disagree": 0}, "on_each_pair's_order": {"agree": 2, "disagree": 1}}, "HSE06-D3(BJ) against r²SCAN+rVV10": {"on_each_member's_sign": {"agree": 3, "disagree": 0}, "on_each_pair's_order": {"agree": 2, "disagree": 0, "too_close_to_tell": 1}, "mean_difference": 0.0267, "mean_absolute_difference_as_percent_of_the_mean_size": 3.6, "mean_absolute_difference_in_changes_between_members_as_percent_of_their_mean_size": 11.5}, "rev-vdW-DF2 against r²SCAN+rVV10": {"on_each_member's_sign": {"agree": 3, "disagree": 0}, "on_each_pair's_order": {"agree": 2, "disagree": 0, "too_close_to_tell": 1}, "mean_difference": -0.0267, "mean_absolute_difference_as_percent_of_the_mean_size": 2.4, "mean_absolute_difference_in_changes_between_members_as_percent_of_their_mean_size": 9.0}, "ωB97M-V against r²SCAN+rVV10": {"on_each_member's_sign": {"agree": 3, "disagree": 0}, "on_each_pair's_order": {"agree": 3, "disagree": 0}, "mean_difference": 0.0, "mean_absolute_difference_as_percent_of_the_mean_size": 1.8, "mean_absolute_difference_in_changes_between_members_as_percent_of_their_mean_size": 6.4}, "RPBE against r²SCAN+rVV10": {"on_each_member's_sign": {"agree": 3, "disagree": 0}, "on_each_pair's_order": {"agree": 2, "disagree": 1}, "mean_difference": 0.15, "mean_absolute_difference_as_percent_of_the_mean_size": 14.1, "mean_absolute_difference_in_changes_between_members_as_percent_of_their_mean_size": 41.0}}}, {"quantity": "the largest rise on the whole way from the reactants to the products, any desorption included, in eV", "methods_and_checks": ["A model of a step in thermal atomic layer etching. Materials and reagents are varied systematically, so this pair needn't be a known or workable etch. A star marks what is bound to the surface. Each gas is the one written molecule, though some would condense or form dimers, as those of Al and Ga do strongly. Plane-wave PAW DFT on slabs in the DFT code, with no zero-point terms. A learned potential proposed the structures, r²SCAN+rVV10 converged them, and any other method is a single point on those. This sort missed our check against the temperatures at which chlorosilanes begin to exchange Cl for F on fluoride powders, which tests only an order. Over 14 cases, the path's highest point over the free reagent in r²SCAN+rVV10 put 16 of 22 like pairs (73%) in the measured order, where the mark was 75% and chance gives 50%. No other reagent or sort of surface was tested. Si(CH₃)₄, which doesn't react, lay above SiCl₄ on 5 of the 5 fluorides that have both values, where the mark was 5 of 6. No single step's measured barrier was found. RPBE has no dispersion term, so can put a state that dispersion binds, as it does a large adsorbed molecule, far too high. The methods' agreement is therefore also counted without it. A search with twice the effort and another seed led DFT to a highest saddle or a product over 0.1 eV lower in 8 of 28 repeated cases (by up to 1.19 eV), and to another sort of outcome in 3. On bare oxides alone, it found a lower one in 4 of 7. "], "members": [{"member": "CH₃", "note": "F* + Si(CH₃)₄ → CH₃* + SiF(CH₃)₃. Si goes to a terminal F of the same Hf atom. Its own record lists a doubt. It counts from the gas bound at another site.", "r²SCAN+rVV10": 1.32, "HSE06-D3(BJ)": 1.39, "rev-vdW-DF2": 1.31, "RPBE": 1.96, "ωB97M-V": 1.33}, {"member": "Cl", "note": "F* + SiCl(CH₃)₃ → Cl* + SiF(CH₃)₃. Si goes to a terminal F of the same Hf atom. Its own record lists a doubt.", "r²SCAN+rVV10": 0.99, "HSE06-D3(BJ)": 0.94, "rev-vdW-DF2": 0.76, "RPBE": 0.84, "ωB97M-V": 1.02}, {"member": "NMe₂", "note": "F* + Si(CH₃)₃(NMe₂) → NMe₂* + SiF(CH₃)₃. NMe₂ is dimethylamide. Si goes to a terminal F of the same Hf atom. Its own record lists a doubt.", "r²SCAN+rVV10": 1.47, "HSE06-D3(BJ)": 1.38, "rev-vdW-DF2": 1.33, "RPBE": 1.39, "ωB97M-V": 1.51}], "agreement": {"margin": 0.03, "all methods but RPBE": {"on_each_member's_sign": {"agree": 3, "disagree": 0}, "on_each_pair's_order": {"agree": 2, "disagree": 0, "too_close_to_tell": 1}}, "all methods": {"on_each_member's_sign": {"agree": 3, "disagree": 0}, "on_each_pair's_order": {"agree": 2, "disagree": 1}}, "HSE06-D3(BJ) against r²SCAN+rVV10": {"on_each_member's_sign": {"agree": 3, "disagree": 0}, "on_each_pair's_order": {"agree": 2, "disagree": 0, "too_close_to_tell": 1}, "mean_difference": -0.0233, "mean_absolute_difference_as_percent_of_the_mean_size": 5.6, "mean_absolute_difference_in_changes_between_members_as_percent_of_their_mean_size": 33.3}, "rev-vdW-DF2 against r²SCAN+rVV10": {"on_each_member's_sign": {"agree": 3, "disagree": 0}, "on_each_pair's_order": {"agree": 2, "disagree": 0, "too_close_to_tell": 1}, "mean_difference": -0.127, "mean_absolute_difference_as_percent_of_the_mean_size": 10.1, "mean_absolute_difference_in_changes_between_members_as_percent_of_their_mean_size": 45.8}, "ωB97M-V against r²SCAN+rVV10": {"on_each_member's_sign": {"agree": 3, "disagree": 0}, "on_each_pair's_order": {"agree": 3, "disagree": 0}, "mean_difference": 0.0267, "mean_absolute_difference_as_percent_of_the_mean_size": 2.1, "mean_absolute_difference_in_changes_between_members_as_percent_of_their_mean_size": 6.3}, "RPBE against r²SCAN+rVV10": {"on_each_member's_sign": {"agree": 3, "disagree": 0}, "on_each_pair's_order": {"agree": 2, "disagree": 1}, "mean_difference": 0.137, "mean_absolute_difference_as_percent_of_the_mean_size": 23.0, "mean_absolute_difference_in_changes_between_members_as_percent_of_their_mean_size": 164.6}}}, {"quantity": "the saddle's energy from the gas, in eV", "methods_and_checks": ["A model of a step in thermal atomic layer etching. Materials and reagents are varied systematically, so this pair needn't be a known or workable etch. A star marks what is bound to the surface. Each gas is the one written molecule, though some would condense or form dimers, as those of Al and Ga do strongly. Plane-wave PAW DFT on slabs in the DFT code, with no zero-point terms. A learned potential proposed the structures, r²SCAN+rVV10 converged them, and any other method is a single point on those. This sort missed our check against the temperatures at which chlorosilanes begin to exchange Cl for F on fluoride powders, which tests only an order. Over 14 cases, the path's highest point over the free reagent in r²SCAN+rVV10 put 16 of 22 like pairs (73%) in the measured order, where the mark was 75% and chance gives 50%. No other reagent or sort of surface was tested. Si(CH₃)₄, which doesn't react, lay above SiCl₄ on 5 of the 5 fluorides that have both values, where the mark was 5 of 6. No single step's measured barrier was found. RPBE has no dispersion term, so can put a state that dispersion binds, as it does a large adsorbed molecule, far too high. The methods' agreement is therefore also counted without it. A search with twice the effort and another seed led DFT to a highest saddle or a product over 0.1 eV lower in 8 of 28 repeated cases (by up to 1.19 eV), and to another sort of outcome in 3. On bare oxides alone, it found a lower one in 4 of 7. "], "members": [{"member": "CH₃", "note": "F* + Si(CH₃)₄ → CH₃* + SiF(CH₃)₃. Si goes to a terminal F of the same Hf atom. Its own record lists a doubt.", "r²SCAN+rVV10": 0.79, "HSE06-D3(BJ)": 0.85, "rev-vdW-DF2": 0.94, "RPBE": 1.96, "ωB97M-V": 0.8}, {"member": "Cl", "note": "F* + SiCl(CH₃)₃ → Cl* + SiF(CH₃)₃. Si goes to a terminal F of the same Hf atom. Its own record lists a doubt.", "r²SCAN+rVV10": -0.23, "HSE06-D3(BJ)": -0.2, "rev-vdW-DF2": -0.09, "RPBE": 0.84, "ωB97M-V": -0.23}, {"member": "NMe₂", "note": "F* + Si(CH₃)₃(NMe₂) → NMe₂* + SiF(CH₃)₃. NMe₂ is dimethylamide. Si goes to a terminal F of the same Hf atom. Its own record lists a doubt.", "r²SCAN+rVV10": -0.32, "HSE06-D3(BJ)": -0.18, "rev-vdW-DF2": -0.04, "RPBE": 1.38, "ωB97M-V": -0.29}], "agreement": {"margin": 0.03, "all methods but RPBE": {"on_each_member's_sign": {"agree": 3, "disagree": 0}, "on_each_pair's_order": {"agree": 2, "disagree": 1}}, "all methods": {"on_each_member's_sign": {"agree": 1, "disagree": 2}, "on_each_pair's_order": {"agree": 2, "disagree": 1}}, "HSE06-D3(BJ) against r²SCAN+rVV10": {"on_each_member's_sign": {"agree": 3, "disagree": 0}, "on_each_pair's_order": {"agree": 2, "disagree": 0, "too_close_to_tell": 1}, "mean_difference": 0.0767, "mean_absolute_difference_as_percent_of_the_mean_size": 17.2, "mean_absolute_difference_in_changes_between_members_as_percent_of_their_mean_size": 9.9}, "rev-vdW-DF2 against r²SCAN+rVV10": {"on_each_member's_sign": {"agree": 3, "disagree": 0}, "on_each_pair's_order": {"agree": 2, "disagree": 1}, "mean_difference": 0.19, "mean_absolute_difference_as_percent_of_the_mean_size": 42.5, "mean_absolute_difference_in_changes_between_members_as_percent_of_their_mean_size": 12.6}, "ωB97M-V against r²SCAN+rVV10": {"on_each_member's_sign": {"agree": 3, "disagree": 0}, "on_each_pair's_order": {"agree": 3, "disagree": 0}, "mean_difference": 0.0133, "mean_absolute_difference_as_percent_of_the_mean_size": 3.0, "mean_absolute_difference_in_changes_between_members_as_percent_of_their_mean_size": 2.7}, "RPBE against r²SCAN+rVV10": {"on_each_member's_sign": {"agree": 1, "disagree": 2}, "on_each_pair's_order": {"agree": 2, "disagree": 1}, "mean_difference": 1.31, "mean_absolute_difference_as_percent_of_the_mean_size": 294.0, "mean_absolute_difference_in_changes_between_members_as_percent_of_their_mean_size": 56.8}}}, {"quantity": "the adsorption energy, in eV", "methods_and_checks": ["A model of a step in thermal atomic layer etching. Materials and reagents are varied systematically, so this pair needn't be a known or workable etch. A star marks what is bound to the surface. Each gas is the one written molecule, though some would condense or form dimers, as those of Al and Ga do strongly. Plane-wave PAW DFT on slabs in the DFT code, with no zero-point terms. A learned potential proposed the structures, r²SCAN+rVV10 converged them, and any other method is a single point on those. This sort missed our check against the temperatures at which chlorosilanes begin to exchange Cl for F on fluoride powders, which tests only an order. Over 14 cases, the path's highest point over the free reagent in r²SCAN+rVV10 put 16 of 22 like pairs (73%) in the measured order, where the mark was 75% and chance gives 50%. No other reagent or sort of surface was tested. Si(CH₃)₄, which doesn't react, lay above SiCl₄ on 5 of the 5 fluorides that have both values, where the mark was 5 of 6. No single step's measured barrier was found. RPBE has no dispersion term, so can put a state that dispersion binds, as it does a large adsorbed molecule, far too high. The methods' agreement is therefore also counted without it. A search with twice the effort and another seed led DFT to a highest saddle or a product over 0.1 eV lower in 8 of 28 repeated cases (by up to 1.19 eV), and to another sort of outcome in 3. On bare oxides alone, it found a lower one in 4 of 7. "], "members": [{"member": "CH₃", "note": "F* + Si(CH₃)₄ → CH₃* + SiF(CH₃)₃. Its own record lists a doubt.", "r²SCAN+rVV10": -0.53, "HSE06-D3(BJ)": -0.54, "rev-vdW-DF2": -0.38, "RPBE": 0.34, "ωB97M-V": -0.53}, {"member": "Cl", "note": "F* + SiCl(CH₃)₃ → Cl* + SiF(CH₃)₃. Its own record lists a doubt.", "r²SCAN+rVV10": -0.85, "HSE06-D3(BJ)": -0.84, "rev-vdW-DF2": -0.7, "RPBE": 0.07, "ωB97M-V": -0.82}, {"member": "NMe₂", "note": "F* + Si(CH₃)₃(NMe₂) → NMe₂* + SiF(CH₃)₃. NMe₂ is dimethylamide. Its own record lists a doubt.", "r²SCAN+rVV10": -1.72, "HSE06-D3(BJ)": -1.56, "rev-vdW-DF2": -1.38, "RPBE": -0.01, "ωB97M-V": -1.71}], "agreement": {"margin": 0.03, "all methods but RPBE": {"on_each_member's_sign": {"agree": 3, "disagree": 0}, "on_each_pair's_order": {"agree": 3, "disagree": 0}}, "all methods": {"on_each_member's_sign": {"agree": 0, "disagree": 2, "too_close_to_tell": 1}, "on_each_pair's_order": {"agree": 3, "disagree": 0}}, "HSE06-D3(BJ) against r²SCAN+rVV10": {"on_each_member's_sign": {"agree": 3, "disagree": 0}, "on_each_pair's_order": {"agree": 3, "disagree": 0}, "mean_difference": 0.0533, "mean_absolute_difference_as_percent_of_the_mean_size": 5.8, "mean_absolute_difference_in_changes_between_members_as_percent_of_their_mean_size": 14.3}, "rev-vdW-DF2 against r²SCAN+rVV10": {"on_each_member's_sign": {"agree": 3, "disagree": 0}, "on_each_pair's_order": {"agree": 3, "disagree": 0}, "mean_difference": 0.213, "mean_absolute_difference_as_percent_of_the_mean_size": 20.6, "mean_absolute_difference_in_changes_between_members_as_percent_of_their_mean_size": 16.0}, "ωB97M-V against r²SCAN+rVV10": {"on_each_member's_sign": {"agree": 3, "disagree": 0}, "on_each_pair's_order": {"agree": 3, "disagree": 0}, "mean_difference": 0.0133, "mean_absolute_difference_as_percent_of_the_mean_size": 1.3, "mean_absolute_difference_in_changes_between_members_as_percent_of_their_mean_size": 2.5}, "RPBE against r²SCAN+rVV10": {"on_each_member's_sign": {"agree": 0, "disagree": 2, "too_close_to_tell": 1}, "on_each_pair's_order": {"agree": 3, "disagree": 0}, "mean_difference": 1.17, "mean_absolute_difference_as_percent_of_the_mean_size": 112.9, "mean_absolute_difference_in_changes_between_members_as_percent_of_their_mean_size": 70.6}}}, {"quantity": "the reaction energy, in eV", "methods_and_checks": ["A model of a step in thermal atomic layer etching. Materials and reagents are varied systematically, so this pair needn't be a known or workable etch. A star marks what is bound to the surface. Each gas is the one written molecule, though some would condense or form dimers, as those of Al and Ga do strongly. Plane-wave PAW DFT on slabs in the DFT code, with no zero-point terms. A learned potential proposed the structures, r²SCAN+rVV10 converged them, and any other method is a single point on those. This sort missed our check against the temperatures at which chlorosilanes begin to exchange Cl for F on fluoride powders, which tests only an order. Over 14 cases, the path's highest point over the free reagent in r²SCAN+rVV10 put 16 of 22 like pairs (73%) in the measured order, where the mark was 75% and chance gives 50%. No other reagent or sort of surface was tested. Si(CH₃)₄, which doesn't react, lay above SiCl₄ on 5 of the 5 fluorides that have both values, where the mark was 5 of 6. No single step's measured barrier was found. RPBE has no dispersion term, so can put a state that dispersion binds, as it does a large adsorbed molecule, far too high. The methods' agreement is therefore also counted without it. A search with twice the effort and another seed led DFT to a highest saddle or a product over 0.1 eV lower in 8 of 28 repeated cases (by up to 1.19 eV), and to another sort of outcome in 3. On bare oxides alone, it found a lower one in 4 of 7. "], "members": [{"member": "CH₃", "note": "F* + Si(CH₃)₄ → CH₃* + SiF(CH₃)₃. Its own record lists a doubt.", "r²SCAN+rVV10": 0.67, "HSE06-D3(BJ)": 0.66, "rev-vdW-DF2": 0.71, "RPBE": 0.82, "ωB97M-V": 0.63}, {"member": "Cl", "note": "F* + SiCl(CH₃)₃ → Cl* + SiF(CH₃)₃. Its own record lists a doubt.", "r²SCAN+rVV10": -0.21, "HSE06-D3(BJ)": -0.2, "rev-vdW-DF2": -0.14, "RPBE": -0.01, "ωB97M-V": -0.21}, {"member": "NMe₂", "note": "F* + Si(CH₃)₃(NMe₂) → NMe₂* + SiF(CH₃)₃. NMe₂ is dimethylamide. The surface after is in the lowest form that was found with the ligand on that atom, and not the path's own. Its own record lists a doubt.", "r²SCAN+rVV10": -0.33, "rev-vdW-DF2": -0.25, "RPBE": -0.01, "HSE06-D3(BJ)": -0.3, "ωB97M-V": -0.28}], "agreement": {"margin": 0.03, "all methods but RPBE": {"on_each_member's_sign": {"agree": 3, "disagree": 0}, "on_each_pair's_order": {"agree": 3, "disagree": 0}}, "all methods": {"on_each_member's_sign": {"agree": 1, "disagree": 0, "too_close_to_tell": 2}, "on_each_pair's_order": {"agree": 2, "disagree": 0, "too_close_to_tell": 1}}, "HSE06-D3(BJ) against r²SCAN+rVV10": {"on_each_member's_sign": {"agree": 3, "disagree": 0}, "on_each_pair's_order": {"agree": 3, "disagree": 0}, "mean_difference": 0.01, "mean_absolute_difference_as_percent_of_the_mean_size": 4.1, "mean_absolute_difference_in_changes_between_members_as_percent_of_their_mean_size": 4.0}, "rev-vdW-DF2 against r²SCAN+rVV10": {"on_each_member's_sign": {"agree": 3, "disagree": 0}, "on_each_pair's_order": {"agree": 3, "disagree": 0}, "mean_difference": 0.0633, "mean_absolute_difference_as_percent_of_the_mean_size": 15.7, "mean_absolute_difference_in_changes_between_members_as_percent_of_their_mean_size": 4.0}, "ωB97M-V against r²SCAN+rVV10": {"on_each_member's_sign": {"agree": 3, "disagree": 0}, "on_each_pair's_order": {"agree": 3, "disagree": 0}, "mean_difference": 0.00333, "mean_absolute_difference_as_percent_of_the_mean_size": 7.4, "mean_absolute_difference_in_changes_between_members_as_percent_of_their_mean_size": 9.0}, "RPBE against r²SCAN+rVV10": {"on_each_member's_sign": {"agree": 1, "disagree": 0, "too_close_to_tell": 2}, "on_each_pair's_order": {"agree": 2, "disagree": 0, "too_close_to_tell": 1}, "mean_difference": 0.223, "mean_absolute_difference_as_percent_of_the_mean_size": 55.4, "mean_absolute_difference_in_changes_between_members_as_percent_of_their_mean_size": 17.0}}}]}